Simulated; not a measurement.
{"formula": "AgIBr5", "space_group": "P-1", "property": "Bader charges", "method": {"name": "r²SCAN+rVV10, with Bader's analysis of the density", "program": "our DFT code", "known_error": "In our tests on over 100 crystals, our DFT code's and VASP's mean charges of an element differed by 0.01 e in the median, and by about 0.3 e at most, in perchlorates, where our DFT code's match a calculation with all the electrons."}, "notes": ["Sites are numbered by element in the order of the structure's list, and are given only where an element's atoms differ by 0.05 e or more.", "A Bader charge is not an oxidation state: in a salt it's usually smaller, and in an alloy it also counts how the atoms share the space.", "Our own script averages the atoms' charges, and gives any maximum of the density on a bond between two like atoms of a non-metal or metalloid to those atoms.", "Electrons between the atoms, as in an electride, count as an atom's unless the density has a maximum there.", "The values leave out spin–orbit coupling."], "caution": "The crystal's structure or ground state is in some doubt; see the notes after the results.", "structure": {"cell": {"a": 7.644, "b": 8.478, "c": 8.677, "alpha": 112.73, "beta": 107.77, "gamma": 97.11}, "sites": [["Ag", "1a", 0, 0, 0], ["Ag", "1g", 0, 0.5, 0.5], ["I", "2i", 0.2777, 0.1198, 0.548], ["Br", "2i", 0.0471, 0.6977, 0.8377], ["Br", "2i", 0.1996, 0.7654, 0.4195], ["Br", "2i", 0.2662, 0.1695, 0.8581], ["Br", "2i", 0.3534, 0.4757, 0.6518], ["Br", "2i", 0.336, 0.0831, 0.2286]], "relaxed_in": "r²SCAN+rVV10", "starting_structure": "a calculated one from the Alexandria database"}, "values": {"mean_charges_e": {"Ag": 0.64, "I": 0.81, "Br": -0.29}, "charges_of_unlike_sites_e": {"Br1": -0.33, "Br2": -0.33, "Br3": -0.26, "Br4": -0.27, "Br5": -0.26}, "mean_basin_volumes_Å3": {"Ag": 18.4, "I": 28.7, "Br": 35.7}}, "ground_state": {"method": "r²SCAN+rVV10", "program": "our DFT code", "energy_above_hull_meV_per_atom": 46, "magnetic_order": "none"}, "notes_on_the_results": {"notes": ["The basins leave out 5% of the cell, where the density is under 0.001 electrons per bohr³.", "The remaining notes are on the crystal's structure and ground state.", "The crystal's relaxation moved far from the starting structure.", "The ground state's bands, in r²SCAN+rVV10, touch or overlap only slightly, and that functional can close a real gap."]}, "run_times": {"this_property": ["Our DFT code, r²SCAN+rVV10 single point with Bader charges (14 atoms, 210 k-points): 37 s on 16 vCPUs (Intel Xeon)."]}}